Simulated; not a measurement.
{"formula": "Y4Ru3Pd", "space_group": "P4/mmm", "property": "relaxed structure and formation energy", "method": {"name": "r²SCAN", "program": "dft", "known_error": "On alloys and other crystals with few anions or none in our tests, it missed measured formation enthalpies by 0.05 eV per atom and volumes by 1.5% on average. Its competing phases and elements may have used any of our builds. Put on one zero, their energies agreed within 0.13 meV per atom in nine of ten, but about one magnetic run in fifty ended in another state."}, "notes": ["A learned potential took the relaxation's first steps, and DFT finished it. No distortion of lower symmetry was looked for, except any that an order of spins or orbitals brings, so the crystal may be unstable against one.", "The hull is built from a list of measured and predicted phases of these elements, in the same method. Most of those were relaxed by a learned potential and then loosely by DFT, which in a few left the potential's cell as it was.", "In our tests the cohesive energies of 22 transition metals missed by 0.4 eV per atom on average, and a compound carries its elements' errors in proportion.", "The states at the Fermi level are averaged over about 0.1 eV.", "A label such as Y1 counts that element's sites, in the structure's order.", "The formation energy is relative to hcp Y (ferromagnetic in r²SCAN, unlike the real metal; the moments lower that metal by about 40 meV per Y atom), hcp Ru and fcc Pd (ferromagnetic in r²SCAN, unlike the real metal; the moments lower that metal by about 10 meV per Pd atom).", "Our list of phases has no other structure of this formula, so none was compared."], "structure": {"cell": {"a": 3.426, "c": 13.61}, "sites": [["Y", "2g", 0, 0, 0.1233], ["Y", "2g", 0, 0, 0.3682], ["Ru", "1c", 0.5, 0.5, 0], ["Ru", "2h", 0.5, 0.5, 0.2513], ["Pd", "1d", 0.5, 0.5, 0.5]], "relaxed_in": "r²SCAN", "before_relaxation": {"source": "a guess, made by putting other elements into another crystal's structure, and relaxing or resizing it with learned potentials", "space_group": "P4/mmm", "cell": {"a": 3.419, "c": 13.641}, "sites": [["Y", "2g", 0, 0, 0.1231], ["Y", "2g", 0, 0, 0.3669], ["Ru", "1c", 0.5, 0.5, 0], ["Ru", "2h", 0.5, 0.5, 0.2514], ["Pd", "1d", 0.5, 0.5, 0.5]]}}, "values": {"formation_energy_eV_per_atom": -0.483, "energy_above_hull_meV_per_atom": 12, "cohesive_energy_eV_per_atom": 5.42, "band_gap_eV": 0.0, "states_at_fermi_level_per_eV_per_atom": 0.49, "unenhanced_sommerfeld_coefficient_mJ_per_K2_per_mol_of_atoms": 1.15, "density_g_per_cm3": 7.96, "volume_Å3_per_atom": 19.96, "magnetic_order": "none", "dimensions_of_bonding": 3, "is_polar": false, "nearest_neighbours_Å": {"Y–Ru": 2.9, "Y–Pd": 3.01}, "neighbours": {"Y1": "8 Ru (4 at 2.95 and 4 at 2.98 Å) and 6 Y (1 at 3.33, 1 at 3.36 and 4 at 3.43 Å)", "Y2": "4 Ru at 2.90 Å, 4 Pd at 3.01 Å and 6 Y (1 at 3.33, 4 at 3.43 and 1 at 3.59 Å)", "Ru1": "8 Y at 2.95 Å and 6 Ru (2 at 3.42 and 4 at 3.43 Å)", "Ru2": "8 Y (4 at 2.90 and 4 at 2.98 Å), 1 Pd at 3.38 Å and 5 Ru (1 at 3.42 and 4 at 3.43 Å)", "Pd": "8 Y at 3.01 Å, 2 Ru at 3.38 Å and 4 Pd at 3.43 Å"}, "lowest_mixture_of_other_formulas": [{"formula": "Y2RuPd", "space_group": "P4/mmm", "share_of_atoms": 0.5, "formation_energy_eV_per_atom": -0.666, "structure_is_from": "OQMD"}, {"formula": "Y3Ru2", "space_group": "I4/mmm", "share_of_atoms": 0.312, "formation_energy_eV_per_atom": -0.331, "structure_is_by_analogy": true}, {"formula": "YRu2", "space_group": "P6_3/mmc", "share_of_atoms": 0.188, "formation_energy_eV_per_atom": -0.314, "structure_is_from": "the Materials Project"}], "energy_above_that_mixture_meV_per_atom": 12}, "notes_on_the_results": {"notes": ["The relaxed crystal is itself among the listed phases, one built by analogy with a form of Y₄PdAg₃.", "No lower state came from starting with parallel or opposed spins."]}, "run_times": {"relaxation_and_ground_state": ["The learned potential PET-MAD, first guess at the structure, which DFT may not use (8 atoms): 9 s on 4 vCPUs (AMD EPYC).", "r²SCAN single point, 10 runs: from 12 s (8 atoms, 256 k-points, light settings) to 73 s (16 atoms, 100 k-points, spin-polarised, light settings) on 4 vCPUs (Intel Xeon), summing to 5.2 min.", "r²SCAN single point (16 atoms, 128 k-points, spin-polarised, light settings): 21 s on 16 vCPUs (Intel Xeon).", "r²SCAN relaxation (8 atoms, 256 k-points, 4 steps): 28 s on 4 vCPUs (Intel Xeon).", "r²SCAN relaxation (8 atoms, 600 k-points, 4 steps): 12 s on 16 vCPUs (Intel Xeon).", "r²SCAN single point with band energies (8 atoms, 256 k-points, bands at 162 k-points): 9 s on 16 vCPUs (Intel Xeon).", "Together these used 35 vCPU-minutes."]}}